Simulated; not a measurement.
{"formula": "YMgPd2", "space_group": "P4/mmm", "property": "orbital make-up of the electronic states", "method": {"name": "r²SCAN, with Löwdin's projections of the states", "program": "our DFT code", "known_error": "In our tests on 61 crystals, our DFT code and VASP agreed within 0.05 eV on a centre and 1 point on a share nine times in ten, but another choice of orbitals often changes a share by 10 to 60% of itself, and typically moves a centre by 0.1 eV, or by 0.3 for an early metal's d and 0.7 for a metal's p."}, "notes": ["Our DFT code projects the states on free atoms' orbitals, made orthogonal by Löwdin's method, and our own script averages over energy, so counts and shares are approximate.", "A shell's centre is the mean energy of the middle 80% of its filled states, over all its element's atoms, and its marks are the means around their 10% and 90% points. Its count includes its share of the bonds, so a formally empty shell has one too.", "Energies are from the Fermi level, and states are counted down to −12 eV, or −17 for Y 4d. A shell may have gaps between its marks, so its centre is a mean and needn't be a level. Weight in a distant band can pull a mark far out, and the centre too.", "Densities of states are of both spins, and are converged to about 5%, except beside narrow peaks and in dips. Those at the Fermi level are averaged over about 0.1 eV, so beside a steep edge they take in its tail.", "The d shell of Y is wide enough to take in part of the neighbours' states, so its weight in the filled states and at the Fermi level can be too high."], "caution": "Some of these results are doubtful; see the notes after them.", "structure": {"cell": {"a": 3.383, "c": 6.537}, "sites": [["Y", "1a", 0, 0, 0], ["Mg", "1b", 0, 0, 0.5], ["Pd", "2h", 0.5, 0.5, 0.2747]], "relaxed_in": "r²SCAN", "starting_structure": "a calculated one from the Alexandria database"}, "values": {"filled_shells": {"Y 4d": {"electrons_per_atom": 2.1, "centre_eV": -2.51, "lower_mark_eV": -4.4, "upper_mark_eV": -0.4}, "Pd 4d": {"electrons_per_atom": 9.5, "centre_eV": -3.29, "lower_mark_eV": -4.2, "upper_mark_eV": -2.3}}, "states_at_the_fermi_level_per_eV_per_atom": 0.34, "mean_states_per_eV_per_atom_in_ranges_from_the_fermi_level": {"−1.5 to 0 eV": 0.37, "−0.3 to 0 eV": 0.39, "0 to 0.3 eV": 0.37, "0 to 1.5 eV": 0.57}, "shares_at_the_fermi_level_percent": {"Y 4d": 35, "Pd 4d": 20, "the rest": 45}, "states_at_the_fermi_level_per_eV_per_atom_of_its_element": {"Y 4d": 0.48, "Pd 4d": 0.14}}, "ground_state": {"method": "r²SCAN", "program": "our DFT code", "energy_above_hull_meV_per_atom": 38, "magnetic_order": "none"}, "notes_on_the_results": {"notes": ["Within 1.5 eV of the Fermi level the density of states, per eV and atom and averaged over about 0.1 eV, is highest (0.89) at +1.40 eV. Within 1.5 eV of the Fermi level it is lowest (0.28) at −1.40 eV.", "The rest of the states lies in shells that aren't named, such as most elements' outer s, or in no orbital, as between the atoms. At the Fermi level it is so large that the named shells are a poor description. Most metals' empty p shells aren't projected on, so their neighbours' counts and shares take in part of that weight.", "The remaining notes are on the crystal's structure and ground state.", "Another structure of this formula, one built by analogy with a form of ErMgPd₂, in space group Fm-3m, lies 10 meV per atom below the crystal."]}, "run_times": {"this_property": ["Our DFT code, r²SCAN single point with density of states (4 atoms, 726 k-points, 3,610-point k-mesh for the density of states): 42 s on 4 vCPUs (Intel Xeon)."]}}